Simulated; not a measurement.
{"formula": "WMo3Se2S6", "space_group": "P-6m2", "property": "quasiparticle band gap", "method": {"name": "G₀W₀ from r²SCAN, without phonons or spin–orbit coupling, but for the values that name the coupling", "program": "dft", "known_error": "In our tests on nine chalcogenides, nitrides and silicides of early transition metals, G₀W₀ from r²SCAN missed the measured gap by 0.15 eV on average, and was usually too wide."}, "notes": ["For the gap with spin–orbit coupling, each band edge is moved as the coupling moves it in r²SCAN.", "The DFT code gives the quasiparticle levels, and our own scripts extrapolate them in plane waves and k-points and interpolate them onto a denser mesh of k-points."], "values": {"band_gap_eV": 1.24, "gap_type": "indirect", "valence_top_at": "Γ", "conduction_bottom_at": "K", "least_direct_gap_eV": 1.33, "least_direct_gap_at": "K", "numerical_error_eV": 0.08, "quasiparticle_weight_at_valence_top": 0.75, "quasiparticle_weight_at_conduction_bottom": 0.73, "gap_between_the_same_states_in_r²SCAN_eV": 0.81, "gap_between_the_same_states_with_bare_exchange_eV": 5.7, "band_gap_with_spin_orbit_eV": 1.23, "gap_type_with_spin_orbit": "direct, or nearly so", "valence_top_with_spin_orbit_at": "K", "least_direct_gap_with_spin_orbit_eV": 1.23}, "structure": {"cell": {"a": 3.203, "c": 25.239}, "sites": [["W", "1a", 0, 0, 0], ["Mo", "1b", 0, 0, 0.5], ["Mo", "2h", "1/3", "2/3", 0.2459], ["Se", "2h", "1/3", "2/3", 0.4329], ["S", "2g", 0, 0, 0.1846], ["S", "2g", 0, 0, 0.3072], ["S", "2h", "1/3", "2/3", 0.0615]], "relaxed_in": "r²SCAN+rVV10", "starting_structure": "a calculated one from the Alexandria database"}, "ground_state": {"method": "r²SCAN+rVV10", "program": "dft", "energy_above_hull_meV_per_atom": 10, "band_gap_eV": 0.81, "band_gap_with_spin_orbit_eV": 0.8, "magnetic_order": "none"}, "notes_on_the_results": {"notes": ["G₀W₀ starts from r²SCAN without rVV10, whose gap on this structure is 0.81 eV.", "On 49 k-points, with the screening and the empty bands cut off at 100 eV, G₀W₀'s gap is an unconverged 1.29 eV. Extrapolating the mesh, from 27 and 49 points, changes that by +0.01 eV. Extrapolating the basis, by runs with harder PAW files and cutoffs of up to 260 eV on a coarser mesh, and by a remainder that is fitted to higher cutoffs in small cells, changes it by −0.06 eV. An edge lies between the mesh's points, where the correction is interpolated. The numerical error is about ±0.08 eV, mostly from the basis.", "Spin–orbit coupling changes r²SCAN's gap by under 0.02 eV.", "The remaining notes are on the crystal's structure and ground state.", "The crystal's relaxation began in space group P3m1 with 12 atoms in the primitive cell, and ended within 0.03 Å of the higher symmetry of space group P-6m2."]}, "run_times": {"this_property": ["G₀W₀@r²SCAN quasiparticle energies with their ground state, 4 runs (12 atoms): from 48 s (9 k-points, 571 bands, 100 eV screening cutoff) to 3.0 min (9 k-points, 1,148 bands, 165 eV screening cutoff) on 4 vCPUs (Intel Xeon), summing to 7.1 min.", "G₀W₀@r²SCAN quasiparticle energies with their ground state, 2 runs (12 atoms): 20 s (49 k-points, 571 bands, 100 eV screening cutoff) and 3.4 min (9 k-points, 2,204 bands, 260 eV screening cutoff) on 16 vCPUs.", "r²SCAN+rVV10 single point with band energies, 2 runs (12 atoms, 200 k-points): 16 s (bands at 1 k-point) and 28 s (bands at 11 k-points) on 4 vCPUs (Intel Xeon).", "r²SCAN single point, 2 runs (12 atoms): 10 s (49 k-points) and 20 s (288 k-points) on 4 vCPUs (AMD EPYC).", "r²SCAN single point with band energies (12 atoms, 200 k-points, bands at 91 k-points): 13 s on 16 vCPUs (AMD EPYC).", "r²SCAN single point with band energies (12 atoms, 200 k-points, bands at 13 k-points): 20 s on 4 vCPUs (AMD EPYC).", "r²SCAN+SOC single point with band energies (12 atoms, 162 k-points, with a search for the band edges over many further k-points): 15 s on 16 vCPUs (AMD EPYC).", "r²SCAN single point with band energies (12 atoms, 200 k-points, bands at 1 k-point): 17 s on 4 vCPUs (Intel Xeon).", "Together these used 1.7 vCPU-hours."]}}